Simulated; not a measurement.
{"formula": "Bi5O7(NO3)", "space_group": "P2_1/c", "property": "point defect", "of": {"defect": "Zr on Bi's site", "site": ["Bi", "4e", 0.3476, 0.6879, 0.905]}, "method": {"name": "r²SCAN supercell at one k-point, searched from several starting structures in PBEsol, corrected for its size, and set against HSE06's band edges", "program": "VASP 6.6.1, with our DFT code for the band edges and the permittivity, and pydefect 0.10.1 for the correction"}, "notes": ["Only the nearest neighbours are listed, so longer bonds may be left out. In such a compound of Bi, HSE06's gap may be too wide as well as too narrow, and the levels' depths err with it. The edges' error also passes into the formation energies of charged states, and of those with a shallow or localised carrier."], "caution": "Some of these results are doubtful; see the notes after them.", "values": {"host_band_gap_eV": 3.91, "stable_charges": [1, 0], "further_charges_may_be_stable": true, "transition_levels": [{"charges": "+1/0", "above_valence_band_eV": null, "below_conduction_band_eV": null}], "formation_energy_with_fermi_level_at_valence_band_top_eV": {"+1": -0.33, "0": null}, "formation_energy_with_fermi_level_in_mid_gap_eV": 1.62, "growth_for_these_energies": {"chemical_potentials_from_elements_at_0_K_eV": {"Zr": -10.55, "Bi": -2.7}, "in_equilibrium_with": ["N₂ gas at 1000 K and 1 bar", "solid Bi₂O₃ from the Materials Project", "solid ZrO₂ from the Materials Project"]}, "unpaired_electrons": {"+1": 0, "0": 1}}, "structure": {"cell": {"a": 8.644, "b": 23.362, "c": 5.559, "beta": 108.34}, "sites": [["Bi", "4e", 0.0013, 0.2014, 0.1984], ["Bi", "4e", 0.3018, 0.5613, 0.4132], ["Bi", "4e", 0.3476, 0.6879, 0.905], ["Bi", "4e", 0.3478, 0.189, 0.8778], ["Bi", "4e", 0.3622, 0.0615, 0.4013], ["N", "4e", 0.0035, 0.0741, 0.6867], ["O", "4e", 0.0692, 0.6105, 0.9789], ["O", "4e", 0.0685, 0.5302, 0.7821], ["O", "4e", 0.145, 0.7453, 0.6602], ["O", "4e", 0.1496, 0.083, 0.8171], ["O", "4e", 0.1596, 0.234, 0.6006], ["O", "4e", 0.2525, 0.641, 0.529], ["O", "4e", 0.3986, 0.1455, 0.5705], ["O", "4e", 0.4579, 0.5291, 0.7729], ["O", "4e", 0.4805, 0.7427, 0.7164], ["O", "4e", 0.4877, 0.5968, 0.2937]], "relaxed_in": "r²SCAN", "starting_structure": "a measured one from the Crystallography Open Database"}, "ground_state": {"method": "r²SCAN", "program": "our DFT code", "energy_above_hull_meV_per_atom": 0, "magnetic_order": "none"}, "notes_on_the_results": {"notes": ["Charges from +1 to −1 were calculated, in a supercell of 128 atoms whose images lie 8.7 Å apart. There, at one mean-value k-point, away from Γ, VASP relaxed 13 defect structures with PBEsol, and then, with r²SCAN, the best at each charge that the defect held. A relaxation stops, often at its first step in the second functional, once it is predicted to gain under 4 meV more in the first or 8 meV in the second, and that gain is counted. One that runs out of steps may have up to 50 meV left. The size correction (after Kumagai and Oba) uses a static permittivity of 18 to 24 by axis. Of three sites it is on the one that is lowest at a charge of +1, by 0.10 and 0.87 eV in PBEsol. Its other charges were started only there, and on another site its levels may differ. Of the five sites that Bi has, only three were calculated.", "Aligned by the mean electrostatic potential, HSE06's valence-band top lies 0.49 eV below r²SCAN's, and its conduction-band bottom 0.41 eV above r²SCAN's, whose gap is 3.01 eV with the supercell's settings. These values leave out spin–orbit coupling, which narrows the ground state's gap by 0.06 eV. Unless it is said below, a deep level stays put while those edges move, so its depth changes by that edge's shift.", "It isn't known whether the defect can turn negative.", "At a charge of +1, it has 6 O at 2.06 to 2.43 Å, where Bi had 5 O at 2.19 to 2.38 Å. At a charge of 0 the defect has the localised electron. 36% of its orbital is on one N, with 56% in all on three O nearby. The N's 3 bonds to O, of 1.25 to 1.28 Å, lengthen by between 0.04 and 0.09 Å. The N moves 0.24 Å out of the plane of those three.", "By these energies the crystal can't form from N₂ and O₂ at 1000 K and 1 bar (−1.03 eV for N and −1.10 eV for O), so the growth that needs the least of those gases is taken, whether or not it is the best.", "The following capture's numbers are only for information, and aren't settled, since the energy of one of its two charges isn't. At a charge of 0 the defect can capture a hole from the valence-band top, which frees 2.67 eV. The atoms then move, by 5.2 amu^½ Å in mass-weighted distance, and give 1.45 eV to phonons, so the emission peaks at 1.22 eV. Of that relaxation, 0.14 eV is the correction for the cell's size, mostly for the ions' polarisation beyond it. The motion and its forces are only those within the cell. By the forces that set off that motion, the phonons' mean energy is 82 meV, and so the Huang–Rhys factor is 18. That makes the band 0.81 eV wide at half its height in the cold, and 0.85 eV at 300 K. The two states' parabolas cross 0.26 eV up, which is the classical barrier to capture without light. Any error in HSE06's gap passes into these energies.", "Where Zr has a partly filled d or f shell, its levels are less sure, since r²SCAN misplaces such a shell. At a charge of −1 the extra electrons spread widely from each of the search's usual starting structures that settled in PBEsol, whose conduction band lies too low. A DX centre isn't ruled out.", "These further numbers aren't settled. A state at a charge of −1 isn't counted, since some of the charge is in a band. If it is counted, then by r²SCAN's own states, at +1, 0 and −1, without the trapped one, (0/−1) lies 0.05 eV below the conduction-band bottom. A carrier in a wide orbital is counted from its band edge there, and moves with it from r²SCAN to HSE06. The energy of so spread an electron depends on the cell. At its one k-point, the perfect crystal's lowest empty level lies 0.00 eV above the conduction-band bottom.", "At a charge of 0 the electron is loosely trapped. In our tests such ones came out up to 1.1 eV deeper than in HSE06, so that charge's energy and levels aren't settled.", "These numbers aren't settled, and are only for information. With the Fermi level at the valence-band top, the formation energy came out at 2.34 eV at a charge of 0. A localised carrier's energy is from an orbital of the distorted cell without it, and moves with its band edge from r²SCAN to HSE06. Counted from the valence-band top, the runs put the level (+1/0) at 2.67 eV.", "With the Fermi level less than 0.33 eV above the valence-band top its energy is below zero, so it would form until it had pushed the Fermi level back.", "The remaining notes are on the crystal's structure and ground state.", "Without spin–orbit coupling, a wide gap in r²SCAN of an oxide of Bi is typically within about 10% of the measured edge of absorption."], "on_the_method": {"known_error": "Twenty donors' levels were 0.15 eV from measured ones on average, but the seven deeper than 0.1 eV were 0.4 off and the worst 1.4; formation energies were 0.5 eV off for Schottky and Frenkel pairs, nearly all in halides, and a like calculation of neutral oxygen vacancies was 0.8 eV off."}}, "run_times": {"this_property": ["Our DFT code, r²SCAN single point, 2 runs (64 atoms): 11 s (12 k-points) and 36 s (40 k-points) on 16 vCPUs (AMD EPYC).", "Our DFT code, HSE06 single point with band energies (64 atoms, 6 k-points, bands at 1 k-point): 5.1 min on 32 vCPUs (AMD EPYC).", "Our DFT code, r²SCAN single point with band energies (64 atoms, 20 k-points, bands at 4 k-points): 26 s on 16 vCPUs (AMD EPYC).", "Our DFT code, r²SCAN DFPT Γ-point phonons, permittivity and Born charges with their ground state (64 atoms, 12 k-points, further k-points of its own for the field's response): 8.8 min on 16 vCPUs (AMD EPYC).", "Our DFT code, r²SCAN DFPT Γ-point phonons with their ground state (64 atoms, 40 k-points): 58 min on 16 vCPUs (AMD EPYC).", "pydefect, finite-size charge corrections, 19 runs: 2 to 10 s each on 4 vCPUs, summing to 69 s.", "Its runs, timed or not, include those on the perfect crystal, and any on an element, but not those behind its hull of competing phases."]}}